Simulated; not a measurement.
{"material": "amorphous Si₀.₈Zr₀.₂O₂ on GaN", "family": "amorphous insulators on GaN and silicon carbide", "design": {"channel": "GaN", "host": "Si", "guest": "Zr", "share": 0.2, "nitrogen": 0}, "what": "one cell of amorphous Si₀.₈Zr₀.₂O₂", "formula": "Zr7O70Si28", "method": "Quenched from the melt with the learned potential PET-MAD, which also gave the vibrations, and relaxed with its cell in r²SCAN (our DFT code). The gap with vibrations is from one snapshot, so its difference from the gap at rest is noisy. A gap is at Γ. It passes over one filled level for every 20 anions, and up to as many empty ones that are spread over fewer than ten atoms. The optical permittivity is from r²SCAN in VASP.", "check_against_measurements": {"summary": "Barriers for holes were compared with 18 photoemission values from three groups, mostly of simple oxides on GaN. A change of insulator within one group's values was 0.63 eV off, against 1.03 eV for predicting no change, but among the metal oxides alone it was hardly better than predicting no change. Barriers for electrons failed the same check (1.6 eV off, no better than no change), and oxynitrides, the interface's own dipole and the other properties are unchecked.", "properties": {"barrier for holes": {"bar": "missed, with an error in a change of 0.63 eV, where 0.5 was allowed and predicting no change gives 1.03", "least_change_taken_as_resolved": "0.65 eV"}}, "failed": {"barrier for electrons": "an error in a change of 1.63 eV, against a bar of 0.50 and 1.60 for predicting no change"}}, "known_limit": "Against 12 measured cases on GaN and SiC, ten of this method's conduction edges were within about 0.8 eV, as often high as low. MgO's was about 3 eV too low, and that of an oxide of Al and Ti 1.5 eV too high. So a change in the barrier for electrons between insulators was no better than predicting none.", "caveats": ["By our own rule, a cell is partly crystallised if its cations' strongest Bragg peak is over half a perfect crystal's. Glassy ones have 0.15 to 0.4 of it, and some lie between.", "The hybrid's gaps of these glasses can miss those of real films by about 2 eV either way. Silica's is 9.9 eV against a measured 8.9 (Afanas'ev and Stesmans, 2000), and MgO's barriers on GaN are 2.3 eV for holes and 0.1 for electrons, against a measured 1.2 and 2.8 (Supardan and colleagues, 2019)."], "quench_ps": 13.8, "partly_crystallised": false, "density_g_cm3": 2.761, "optical_permittivity_zz": 2.493, "gap_ev": {"r2scan": 5.617, "hse06": 6.631, "dielectric_dependent_pbe0": 8.965, "dielectric_dependent_pbe0_with_vibrations": 8.904}, "cations": {"Si": {"anions_around": 4.0, "median_bond_angstrom": 1.622}, "Zr": {"anions_around": 5.286, "median_bond_angstrom": 1.996}}, "largest_force_left_ev_angstrom": 0.037, "structure_from_learned_potential": {"lattice_angstrom": [[11.586, 0.0, 0.0], [0.0, 11.586, 0.0], [0.0, 0.0, 11.586]], "sites_fractional": [["O", 0.1213, 0.9974, 0.5554], ["O", 0.7716, 0.4496, 0.6507], ["O", 0.3483, 0.437, 0.1117], ["O", 0.428, 0.0965, 0.3029], ["O", 0.1513, 0.6164, 0.0102], ["O", 0.5243, 0.631, 0.8997], ["Si", 0.8485, 0.2858, 0.9665], ["Si", 0.0349, 0.2913, 0.4793], ["Si", 0.4976, 0.0783, 0.1824], ["Si", 0.2743, 0.9991, 0.1109], ["Si", 0.3747, 0.5449, 0.6281], ["Si", 0.4488, 0.6388, 0.3989], ["Si", 0.8749, 0.107, 0.3522], ["O", 0.2005, 0.3527, 0.9633], ["O", 0.5691, 0.4661, 0.1275], ["O", 0.0169, 0.8291, 0.3693], ["Si", 0.2002, 0.1125, 0.5566], ["O", 0.7406, 0.1365, 0.3793], ["O", 0.9345, 0.6557, 0.0606], ["Si", 0.7235, 0.3385, 0.7244], ["O", 0.5769, 0.1893, 0.1562], ["O", 0.6951, 0.7666, 0.2334], ["Zr", 0.9486, 0.4769, 0.7089], ["Si", 0.4478, 0.5221, 0.1667], ["O", 0.7993, 0.1639, 0.0235], ["O", 0.6216, 0.8003, 0.7993], ["O", 0.4008, 0.0542, 0.0814], ["O", 0.7862, 0.8036, 0.4357], ["O", 0.106, 0.3796, 0.3937], ["O", 0.7301, 0.9804, 0.8569], ["Zr", 0.6797, 0.0961, 0.5369], ["Si", 0.3207, 0.4201, 0.9753], ["O", 0.1384, 0.1723, 0.8364], ["Si", 0.4421, 0.0927, 0.6728], ["O", 0.889, 0.8054, 0.8847], ["O", 0.1249, 0.7281, 0.1852], ["O", 0.4034, 0.4244, 0.6924], ["O", 0.4568, 0.2103, 0.7429], ["Si", 0.469, 0.3406, 0.7833], ["O", 0.2725, 0.9377, 0.3852], ["O", 0.7642, 0.9429, 0.1044], ["O", 0.3033, 0.0828, 0.6492], ["O", 0.5511, 0.7372, 0.3995], ["Si", 0.3939, 0.6504, 0.8537], ["O", 0.4109, 0.6488, 0.1218], ["O", 0.5119, 0.0998, 0.5512], ["O", 0.0236, 0.593, 0.6106], ["Si", 0.6352, 0.9334, 0.7597], ["O", 0.507, 0.9943, 0.7528], ["O", 0.1199, 0.6065, 0.4024], ["Si", 0.0953, 0.8734, 0.6161], ["O", 0.9202, 0.507, 0.3623], ["O", 0.7146, 0.5953, 0.408], ["Zr", 0.2758, 0.7287, 0.0612], ["O", 0.9642, 0.2057, 0.3929], ["O", 0.0667, 0.5116, 0.1983], ["O", 0.422, 0.3456, 0.9138], ["O", 0.1668, 0.766, 0.5484], ["O", 0.113, 0.2223, 0.5744], ["O", 0.5959, 0.8121, 0.029], ["Si", 0.1387, 0.6259, 0.5423], ["O", 0.7372, 0.6574, 0.9494], ["O", 0.918, 0.5808, 0.8407], ["O", 0.6045, 0.3722, 0.7853], ["O", 0.2412, 0.5442, 0.5867], ["O", 0.8172, 0.3131, 0.8288], ["Si", 0.2957, 0.0646, 0.3346], ["Si", 0.1002, 0.298, 0.8847], ["Si", 0.6214, 0.7272, 0.9202], ["Zr", 0.6668, 0.3364, 0.1675], ["O", 0.2202, 0.0775, 0.215], ["O", 0.3385, 0.7662, 0.9069], ["Si", 0.8642, 0.9423, 0.8715], ["Zr", 0.7904, 0.4515, 0.45], ["O", 0.1935, 0.9814, 0.0002], ["Si", 0.0549, 0.4973, 0.3364], ["O", 0.8888, 0.0002, 0.4417], ["Si", 0.8503, 0.05, 0.0891], ["O", 0.9606, 0.8428, 0.5873], ["O", 0.4579, 0.5674, 0.5201], ["O", 0.4595, 0.5336, 0.3053], ["Si", 0.6886, 0.7264, 0.3693], ["O", 0.3275, 0.7011, 0.3768], ["O", 0.2552, 0.1515, 0.4345], ["Si", 0.0603, 0.6238, 0.1133], ["O", 0.8996, 0.0841, 0.2151], ["O", 0.2895, 0.8697, 0.167], ["O", 0.9395, 0.3675, 0.5484], ["O", 0.0674, 0.3819, 0.7792], ["O", 0.9373, 0.9966, 0.9893], ["O", 0.6957, 0.9571, 0.6357], ["Zr", 0.1894, 0.797, 0.3381], ["O", 0.9449, 0.0039, 0.7791], ["O", 0.3897, 0.6522, 0.7155], ["O", 0.3234, 0.5401, 0.9033], ["Si", 0.6537, 0.8663, 0.1441], ["Si", 0.8743, 0.6733, 0.9339], ["Si", 0.9132, 0.862, 0.455], ["O", 0.1404, 0.8839, 0.7467], ["O", 0.9876, 0.2806, 0.9685], ["O", 0.7899, 0.3764, 0.0526], ["O", 0.5682, 0.9585, 0.2025], ["O", 0.7173, 0.3625, 0.3275], ["O", 0.7153, 0.2304, 0.6355], ["Zr", 0.1012, 0.0101, 0.8577]]}, "structure_after_r2scan": {"lattice_angstrom": [[11.566, -0.139, -0.47], [-0.139, 11.707, 0.461], [-0.47, 0.461, 11.342]], "sites_fractional": [["O", 0.1285, 0.9833, 0.5461], ["O", 0.7642, 0.4527, 0.6379], ["O", 0.3654, 0.439, 0.1266], ["O", 0.4292, 0.094, 0.3006], ["O", 0.1587, 0.6253, 0.0038], ["O", 0.5245, 0.637, 0.9049], ["Si", 0.8514, 0.2841, 0.9682], ["Si", 0.025, 0.288, 0.4891], ["Si", 0.4916, 0.0848, 0.1764], ["Si", 0.2711, 0.9993, 0.1043], ["Si", 0.3679, 0.5381, 0.6356], ["Si", 0.4523, 0.6353, 0.4081], ["Si", 0.8635, 0.1096, 0.3489], ["O", 0.2128, 0.3456, 0.9863], ["O", 0.5807, 0.4899, 0.1345], ["O", 0.0202, 0.8236, 0.3574], ["Si", 0.1991, 0.1025, 0.5482], ["O", 0.7285, 0.1183, 0.3768], ["O", 0.9412, 0.6396, 0.0582], ["Si", 0.718, 0.3419, 0.7188], ["O", 0.5733, 0.1963, 0.1524], ["O", 0.6676, 0.7632, 0.2274], ["Zr", 0.9404, 0.48, 0.7195], ["Si", 0.4588, 0.536, 0.1727], ["O", 0.7923, 0.158, 0.9935], ["O", 0.6214, 0.8074, 0.786], ["O", 0.3873, 0.0721, 0.0709], ["O", 0.7904, 0.8039, 0.4221], ["O", 0.1045, 0.3742, 0.4072], ["O", 0.7549, 0.9773, 0.842], ["Zr", 0.6462, 0.1214, 0.5238], ["Si", 0.3323, 0.4174, 0.9889], ["O", 0.1436, 0.1811, 0.856], ["Si", 0.4359, 0.1022, 0.6916], ["O", 0.9098, 0.8078, 0.8858], ["O", 0.1318, 0.729, 0.176], ["O", 0.3954, 0.4178, 0.7098], ["O", 0.44, 0.2046, 0.7766], ["Si", 0.4692, 0.3344, 0.8044], ["O", 0.2777, 0.9324, 0.3894], ["O", 0.7513, 0.9521, 0.119], ["O", 0.2918, 0.0765, 0.6696], ["O", 0.559, 0.7294, 0.4177], ["Si", 0.3904, 0.649, 0.8534], ["O", 0.409, 0.6586, 0.1186], ["O", 0.4818, 0.1314, 0.5622], ["O", 0.0149, 0.5893, 0.6067], ["Si", 0.6428, 0.9422, 0.7538], ["O", 0.5178, 0.0043, 0.7639], ["O", 0.1096, 0.6025, 0.4], ["Si", 0.1042, 0.8557, 0.6106], ["O", 0.9168, 0.4869, 0.3394], ["O", 0.7246, 0.5924, 0.3998], ["Zr", 0.2755, 0.7478, 0.0496], ["O", 0.9385, 0.2159, 0.4009], ["O", 0.0866, 0.5062, 0.1989], ["O", 0.438, 0.3484, 0.9384], ["O", 0.1708, 0.7537, 0.5468], ["O", 0.1114, 0.2019, 0.5739], ["O", 0.5899, 0.828, 0.0112], ["Si", 0.1308, 0.6171, 0.5425], ["O", 0.74, 0.676, 0.9549], ["O", 0.9007, 0.5878, 0.8344], ["O", 0.6056, 0.3596, 0.7884], ["O", 0.2319, 0.5315, 0.5918], ["O", 0.8254, 0.328, 0.8243], ["Si", 0.2961, 0.0596, 0.3311], ["Si", 0.1041, 0.2978, 0.9053], ["Si", 0.6198, 0.7377, 0.9164], ["Zr", 0.6619, 0.3453, 0.1636], ["O", 0.2153, 0.0711, 0.2031], ["O", 0.3382, 0.7646, 0.8923], ["Si", 0.8902, 0.9442, 0.8818], ["Zr", 0.7943, 0.4453, 0.4441], ["O", 0.2009, 0.9608, 0.983], ["Si", 0.0545, 0.4898, 0.3341], ["O", 0.9093, 0.9951, 0.419], ["Si", 0.8405, 0.0531, 0.0862], ["O", 0.9676, 0.8312, 0.5781], ["O", 0.4528, 0.5548, 0.5314], ["O", 0.4725, 0.5413, 0.3142], ["Si", 0.687, 0.7231, 0.3681], ["O", 0.3295, 0.6952, 0.3776], ["O", 0.2561, 0.1433, 0.4272], ["Si", 0.0734, 0.6205, 0.1084], ["O", 0.8831, 0.111, 0.2081], ["O", 0.2967, 0.8733, 0.1719], ["O", 0.9415, 0.3624, 0.5609], ["O", 0.0677, 0.3931, 0.7989], ["O", 0.931, 0.9896, 0.0126], ["O", 0.6769, 0.9793, 0.6195], ["Zr", 0.1926, 0.7939, 0.3339], ["O", 0.9777, 0.0095, 0.7946], ["O", 0.385, 0.6483, 0.7116], ["O", 0.3238, 0.5344, 0.9036], ["Si", 0.6378, 0.8738, 0.1374], ["Si", 0.8749, 0.6767, 0.93], ["Si", 0.9207, 0.8581, 0.4384], ["O", 0.1499, 0.8653, 0.745], ["O", 0.9914, 0.2788, 0.9848], ["O", 0.7909, 0.3625, 0.0551], ["O", 0.552, 0.9604, 0.1893], ["O", 0.7026, 0.3501, 0.3356], ["O", 0.7049, 0.2388, 0.6312], ["Zr", 0.1464, 0.019, 0.8185]]}, "run_times": ["r²SCAN and HSE06 on the channel's crystal in our DFT code (4 atoms): 11 s on 16 vCPUs (Intel Xeon).", "melt, quench and vibrations of the glass with PET-MAD, 6 runs (105 atoms): 2,096 to 2,919 s each on 4 vCPUs (AMD EPYC).", "r²SCAN relaxation of the glass in our DFT code, 6 runs (105 atoms): 147 to 298 s each on 16 vCPUs (AMD EPYC, Intel Xeon).", "levels of the glass in our DFT code, once with HSE06 and twice with dielectric-dependent PBE0, 6 runs (105 atoms): 172 to 448 s each on 16 vCPUs (AMD EPYC, Intel Xeon).", "melt and quench of the insulator on the channel with PET-MAD, 10 runs (297 atoms): 1,049 to 2,333 s each on 16 vCPUs (AMD EPYC, Intel Xeon).", "r²SCAN relaxation of the stack in our DFT code, 10 runs (387 atoms): 386 to 606 s each on 16 vCPUs (AMD EPYC, Intel Xeon)."]}